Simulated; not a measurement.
{"material": "amorphous SiO₂/largely crystalline HfO₂ with an oxide layer of B, at 10.9×10¹⁴ cations/cm²", "family": "thinner and thicker dipole layers between amorphous silica and largely crystalline hafnia", "design": {"dopant": "B", "codopant": null, "share": 50, "cations": 12}, "added_cations_1e14_per_cm2": {"B": 10.88}, "method": "Learned potentials made this structure. NEP89 quenched the two films, and PET-MAD relaxed them, and then, with every mass set to 25 u, melted the middle of the stack at 5000 K, held it at 3200 K for 4.5 ps, cooled it to 1400 K in 9 ps and then to 100 K, and relaxed it. r²SCAN at 500 eV (PAW, Γ point, dipole correction) then relaxed it for up to 12 steps, towards 0.12 eV/Å. Atoms tagged 0 stayed where the potentials put them, and those tagged 2 moved as one body. The undoped stacks' and crystalline oxides' values were calculated beforehand in the DFT code, with the same PAW files. A threshold shift is the vacuum step of a blank, which is the same stack with a layer of HfO₂, less this stack's. The blank's layer has as many cations as this one. What HSE06 adds to the blank is taken from a blank with eight. No cell was tested for whether bonds still join the silica to the hafnia.", "check_against_measurements": "At this dose the method failed its check. With La, Al and Y, mean shifts from the blank were 0.37 V off, where predicting no shift gives 0.29, though the three came out in the measured order. From the stack with no layer, which wasn't the check's zero, they were 0.20 V off. The measured values were interpolated or scaled from other doses, and the other elements and quantities are unchecked at this one. No measured shift was compared for B.", "limits": "There is no silicon channel, gate metal or fixed charge, and the layer was put at the interface by hand. The potentials have no explicit long-range electrostatics. PET-MAD's energies favour large dipoles more than r²SCAN's do, so it probably exaggerates differences between layers. The slab's free faces can set its gap. The melt's height is fixed by an assumed volume for each oxide, which the added thickness mostly repeats.", "note": "This is one small glass. Its step scatters from glass to glass by 0.6 to 1.2 V, depending on the layer, so only the mean of many is a prediction. A state's shares are as the DFT code divides it among the atoms, and another division would give other shares.", "zero_of_the_shifts": "The blank only adds HfO₂ to HfO₂, which should shift nothing, yet its vacuum step lies 0.41 ± 0.05 V from that of the stack with no layer, for an unknown cause. So the zero of these shifts is unsure by about that much, and those from the blank were mostly more negative than the measured ones. This layer's mean shift is negative from the blank and positive from the stack with no layer, so the calculation doesn't show which way it moves a threshold.", "threshold_shift_of_all_cells_V": {"mean": -0.184, "standard_error": 0.105, "cells": 127, "mean_from_the_stack_with_no_layer": 0.22}, "r2SCAN": {"vacuum_step_hafnia_less_silica_eV": -1.525, "slab_gap_eV": 4.359, "highest_filled_state_shares": {"O": 0.93, "Si": 0.0, "Hf": 0.04, "B": 0.03}, "lowest_empty_state_shares": {"O": 0.4, "Si": 0.0, "Hf": 0.59, "B": 0.0}, "threshold_shift_V": 0.477, "largest_force_left_eV_per_angstrom": 0.088, "dopants": {"B": {"effective_coordination_number": 2.91, "oxygen_bond_angstrom": 1.372, "share_of_its_oxygens_on_Si": 0.23, "share_of_its_oxygens_on_Hf": 0.42}}, "Si_O_Si_bridges": 45, "oxygens_on_one_Si": 6, "O_O_bonds": 0}, "structure_from_the_learned_potentials": {"cell_angstrom": [10.5, 10.5, 29.0], "elements": "O O Si O O Si O O O O Si Si O Si O O Si Si Si O Si O O O Si Si O O O O Si Si O O O O Si O O O O O Si O Si Si O Si O O O O Si O O O O O O O O Si O Si Si Si O O Si O O O O O Hf O O O O O O Hf Hf Hf Hf O Hf Hf O O O O O O O Hf O Hf O O O O O O Hf O Hf Hf O O Hf O Hf O O O O O Hf Hf Hf O O Hf O O O Hf O O O Hf Hf O O Hf O O O O Hf Hf O O B O B B B O B B O O O O O O B B O O O O O B O B B O B O O O", "tags": "100111001101111001110010100101000110100000010100001100010110011111110101211221212111122111112222212112211222112221221111111122221112212212112222111111111111111111111111111111", "positions_angstrom": [[9.453, 5.344, 12.254], [4.109, 6.675, 7.136], [1.584, 4.051, 7.659], [9.032, 9.587, 12.034], [7.277, 5.699, 10.788], [1.454, 4.097, 10.875], [2.352, 7.379, 5.383], [8.678, 5.124, 7.276], [3.669, 2.313, 9.562], [8.751, 3.495, 9.386], [1.629, 8.667, 6.103], [7.906, 5.771, 12.281], [0.572, 6.195, 16.487], [2.022, 8.962, 9.224], [6.837, 0.349, 11.691], [1.655, 8.47, 7.729], [7.398, 9.168, 8.192], [1.282, 8.532, 11.977], [8.199, 10.416, 10.952], [2.774, 3.496, 11.619], [3.836, 0.393, 5.961], [2.869, 3.189, 7.191], [2.694, 7.747, 12.112], [0.127, 3.354, 7.495], [3.994, 7.911, 11.137], [7.943, 5.652, 5.912], [7.91, 9.407, 5.092], [0.06, 7.712, 12.69], [6.96, 10.434, 7.272], [3.411, 8.248, 9.656], [5.672, 6.67, 7.556], [6.789, 10.482, 5.651], [5.194, 10.15, 5.411], [0.926, 8.651, 10.386], [2.286, 0.062, 9.362], [5.534, 3.272, 6.317], [9.075, 8.372, 13.069], [0.074, 8.82, 5.615], [6.182, 8.06, 8.251], [6.534, 6.389, 6.224], [7.602, 4.289, 5.04], [2.514, 9.981, 5.709], [3.943, 3.288, 5.962], [5.003, 0.115, 9.786], [9.007, 8.393, 5.818], [5.283, 0.152, 11.381], [3.984, 0.674, 7.566], [2.973, 6.073, 6.13], [8.116, 2.613, 6.943], [3.692, 1.853, 5.207], [0.2, 3.09, 11.102], [1.697, 4.366, 9.287], [9.042, 3.619, 7.79], [3.614, 4.779, 5.307], [7.008, 1.477, 5.007], [4.849, 6.56, 10.881], [8.846, 6.849, 5.265], [2.791, 4.017, 16.026], [7.118, 4.717, 13.229], [8.65, 8.45, 7.416], [5.913, 5.393, 8.524], [3.708, 0.789, 9.093], [9.087, 1.149, 10.445], [9.157, 2.731, 10.773], [4.116, 2.848, 11.02], [5.798, 5.403, 10.2], [7.896, 7.295, 12.826], [5.274, 3.964, 10.765], [7.038, 2.917, 5.777], [7.837, 9.504, 9.678], [1.665, 5.462, 6.881], [4.56, 1.537, 11.902], [0.52, 5.89, 23.987], [1.677, 8.015, 17.729], [2.851, 4.097, 19.86], [8.16, 7.631, 21.978], [5.44, 0.636, 22.173], [6.642, 4.081, 18.04], [8.204, 2.379, 23.933], [4.053, 9.386, 20.317], [0.515, 2.39, 23.992], [5.374, 9.384, 18.616], [2.837, 7.608, 19.79], [10.415, 5.767, 18.522], [5.864, 6.217, 18.062], [0.513, 9.392, 23.993], [6.912, 4.13, 23.56], [8.047, 7.709, 19.87], [9.34, 9.424, 20.284], [10.127, 9.437, 16.548], [7.708, 3.658, 15.895], [6.836, 5.913, 19.869], [8.16, 4.128, 21.975], [8.204, 9.376, 23.938], [5.439, 4.136, 22.17], [1.662, 7.641, 23.564], [0.19, 0.638, 22.176], [2.729, 0.625, 19.85], [2.91, 7.647, 21.977], [4.078, 2.445, 20.277], [9.362, 0.702, 18.455], [8.16, 0.627, 21.98], [5.439, 7.639, 22.172], [9.287, 2.4, 20.37], [5.44, 2.239, 18.246], [0.188, 7.64, 22.177], [4.324, 2.386, 22.459], [6.911, 7.631, 23.563], [4.177, 0.638, 18.418], [2.208, 0.955, 14.559], [1.66, 0.64, 23.567], [8.209, 5.875, 23.933], [9.575, 2.385, 22.462], [3.96, 3.785, 18.087], [5.763, 2.384, 23.987], [2.956, 9.392, 23.938], [1.35, 0.718, 18.335], [1.604, 9.273, 19.949], [7.883, 4.131, 19.882], [0.115, 9.502, 18.505], [0.078, 2.306, 18.756], [0.121, 1.132, 14.091], [6.865, 7.933, 18.242], [7.951, 0.63, 19.882], [2.911, 4.138, 21.974], [2.961, 5.891, 23.928], [2.958, 2.394, 23.936], [9.577, 5.884, 22.461], [1.526, 2.494, 20.134], [6.789, 9.472, 20.14], [3.982, 5.807, 20.322], [9.573, 9.387, 22.464], [6.909, 0.631, 23.564], [6.768, 2.352, 19.848], [5.767, 5.884, 23.984], [4.328, 5.887, 22.456], [9.324, 5.804, 20.313], [0.189, 4.135, 22.176], [9.328, 4.043, 18.412], [1.576, 5.875, 19.582], [1.665, 4.138, 23.562], [4.323, 9.388, 22.463], [5.762, 9.384, 23.991], [2.91, 0.645, 21.981], [6.828, 10.324, 16.738], [8.131, 2.944, 12.016], [1.263, 0.404, 13.663], [0.215, 5.632, 12.681], [1.396, 7.434, 16.575], [1.674, 7.518, 15.216], [7.381, 4.522, 16.879], [9.061, 9.558, 15.743], [6.875, 2.507, 14.044], [4.317, 7.637, 18.418], [4.801, 9.16, 11.834], [7.971, 10.36, 16.019], [1.321, 3.839, 17.89], [0.875, 2.552, 15.986], [1.074, 1.652, 14.977], [0.888, 6.37, 15.072], [4.575, 5.521, 16.612], [6.792, 0.548, 18.033], [1.206, 5.439, 11.76], [1.401, 9.987, 12.702], [5.782, 2.302, 16.232], [7.389, 3.367, 13.106], [9.061, 8.833, 14.575], [3.807, 4.483, 16.85], [6.742, 2.785, 15.396], [5.72, 9.614, 16.581], [1.698, 3.474, 16.608], [9.609, 7.591, 18.532], [7.526, 5.85, 16.878], [0.474, 5.608, 14.081]]}, "structure_after_r2SCAN": {"cell_angstrom": [10.5, 10.5, 29.0], "elements": "O O Si O O Si O O O O Si Si O Si O O Si Si Si O Si O O O Si Si O O O O Si Si O O O O Si O O O O O Si O Si Si O Si O O O O Si O O O O O O O O Si O Si Si Si O O Si O O O O O Hf O O O O O O Hf Hf Hf Hf O Hf Hf O O O O O O O Hf O Hf O O O O O O Hf O Hf Hf O O Hf O Hf O O O O O Hf Hf Hf O O Hf O O O Hf O O O Hf Hf O O Hf O O O O Hf Hf O O B O B B B O B B O O O O O O B B O O O O O B O B B O B O O O", "tags": "100111001101111001110010100101000110100000010100001100010110011111110101211221212111122111112222212112211222112221221111111122221112212212112222111111111111111111111111111111", "positions_angstrom": [[9.513, 5.267, 12.267], [4.109, 6.675, 7.136], [1.584, 4.051, 7.659], [9.089, 9.526, 12.036], [7.356, 5.629, 10.739], [1.515, 4.051, 10.834], [2.352, 7.379, 5.383], [8.678, 5.124, 7.276], [3.704, 2.289, 9.565], [8.78, 3.448, 9.374], [1.629, 8.667, 6.103], [7.97, 5.696, 12.235], [1.088, 6.009, 16.314], [2.083, 8.923, 9.214], [6.902, 0.319, 11.679], [1.655, 8.47, 7.729], [7.398, 9.168, 8.192], [1.358, 8.426, 11.925], [8.262, 10.362, 10.951], [2.824, 3.477, 11.613], [3.836, 0.393, 5.961], [2.869, 3.189, 7.191], [2.77, 7.654, 12.067], [0.127, 3.354, 7.495], [4.069, 7.879, 11.109], [7.943, 5.652, 5.912], [7.91, 9.407, 5.092], [0.13, 7.61, 12.629], [6.96, 10.434, 7.272], [3.476, 8.202, 9.627], [5.672, 6.67, 7.556], [6.789, 10.482, 5.651], [5.194, 10.15, 5.411], [0.98, 8.564, 10.35], [2.352, 0.016, 9.404], [5.534, 3.272, 6.317], [9.15, 8.271, 13.023], [0.074, 8.82, 5.615], [6.182, 8.06, 8.251], [6.534, 6.389, 6.224], [7.602, 4.289, 5.04], [2.514, 9.981, 5.709], [3.943, 3.288, 5.962], [5.074, 0.11, 9.767], [9.007, 8.393, 5.818], [5.346, 0.134, 11.366], [3.984, 0.674, 7.566], [2.973, 6.073, 6.13], [8.116, 2.613, 6.943], [3.692, 1.853, 5.207], [0.281, 3.019, 11.055], [1.755, 4.345, 9.265], [9.042, 3.619, 7.79], [3.614, 4.779, 5.307], [7.008, 1.477, 5.007], [4.951, 6.548, 10.882], [8.846, 6.849, 5.265], [3.279, 3.835, 15.824], [7.167, 4.636, 13.167], [8.65, 8.45, 7.416], [5.913, 5.393, 8.524], [3.755, 0.766, 9.101], [9.173, 1.072, 10.422], [9.241, 2.66, 10.72], [4.168, 2.827, 11.015], [5.856, 5.373, 10.188], [7.952, 7.227, 12.759], [5.321, 3.94, 10.751], [7.038, 2.917, 5.777], [7.861, 9.468, 9.679], [1.665, 5.462, 6.881], [4.622, 1.515, 11.885], [1.023, 5.699, 23.744], [2.204, 7.872, 17.462], [3.321, 3.944, 19.617], [8.663, 7.44, 21.735], [5.943, 0.444, 21.93], [7.153, 3.853, 17.852], [8.708, 2.188, 23.689], [4.566, 9.174, 20.073], [1.018, 2.199, 23.749], [5.887, 9.184, 18.346], [3.357, 7.428, 19.548], [10.912, 5.582, 18.311], [6.383, 6.01, 17.805], [1.016, 9.201, 23.75], [7.415, 3.939, 23.316], [8.544, 7.527, 19.618], [9.841, 9.235, 20.045], [10.6, 9.297, 16.299], [8.061, 3.378, 15.665], [7.342, 5.73, 19.616], [8.663, 3.937, 21.731], [8.707, 9.185, 23.695], [5.942, 3.944, 21.926], [2.165, 7.45, 23.321], [0.693, 0.447, 21.933], [3.214, 0.416, 19.608], [3.413, 7.456, 21.734], [4.588, 2.278, 20.013], [9.874, 0.516, 18.239], [8.663, 0.436, 21.737], [5.942, 7.448, 21.928], [9.804, 2.214, 20.126], [5.877, 2.083, 18.17], [0.69, 7.449, 21.934], [4.827, 2.195, 22.216], [7.414, 7.44, 23.319], [4.668, 0.423, 18.211], [2.485, 0.963, 14.284], [2.163, 0.449, 23.324], [8.712, 5.684, 23.69], [10.078, 2.194, 22.218], [4.47, 3.679, 17.881], [6.266, 2.193, 23.744], [3.459, 9.201, 23.694], [1.859, 0.529, 18.086], [2.104, 9.084, 19.706], [8.396, 3.936, 19.652], [0.614, 9.322, 18.258], [0.594, 2.119, 18.515], [0.335, 0.962, 14.159], [7.378, 7.731, 17.968], [8.458, 0.455, 19.655], [3.414, 3.947, 21.73], [3.464, 5.699, 23.685], [3.461, 2.202, 23.692], [10.08, 5.693, 22.217], [2.033, 2.29, 19.9], [7.294, 9.277, 19.876], [4.484, 5.624, 20.08], [10.076, 9.196, 22.221], [7.412, 0.439, 23.321], [7.274, 2.181, 19.722], [6.27, 5.693, 23.74], [4.831, 5.696, 22.212], [9.818, 5.616, 20.078], [0.692, 3.944, 21.932], [9.844, 3.852, 18.174], [2.064, 5.73, 19.383], [2.168, 3.947, 23.319], [4.826, 9.197, 22.219], [6.265, 9.192, 23.747], [3.413, 0.453, 21.737], [7.344, 10.296, 16.55], [8.217, 2.904, 11.936], [1.454, 0.316, 13.57], [0.291, 5.581, 12.603], [1.867, 7.278, 16.336], [1.998, 7.392, 14.958], [7.861, 4.263, 16.662], [9.47, 9.484, 15.594], [6.936, 2.391, 13.888], [4.831, 7.436, 18.155], [4.84, 9.148, 11.808], [8.522, 10.447, 15.905], [1.875, 3.72, 17.746], [1.281, 2.455, 15.905], [1.377, 1.562, 14.872], [1.212, 6.239, 14.891], [5.156, 5.284, 16.304], [7.265, 0.457, 17.864], [1.229, 5.43, 11.625], [1.504, 9.886, 12.626], [6.059, 2.146, 16.129], [7.453, 3.296, 13.005], [9.187, 8.636, 14.554], [4.341, 4.295, 16.601], [6.972, 2.601, 15.244], [6.293, 9.517, 16.342], [2.192, 3.35, 16.453], [10.116, 7.41, 18.296], [8.063, 5.586, 16.656], [0.659, 5.492, 13.969]]}, "run_times": ["melt and quench of 2 cells with the learned potential PET-MAD, 64 runs (174 atoms): 2,327 to 4,877 s each on 4 vCPUs (AMD EPYC, Intel Xeon).", "r²SCAN relaxation, 128 runs (174 atoms): 106 to 581 s each on 16 vCPUs (AMD EPYC, Intel Xeon).", "HSE06 single point, 4 runs (174 atoms): 406 to 969 s each on 16 vCPUs (AMD EPYC, Intel Xeon)."]}